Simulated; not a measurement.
{"material": "amorphous Y₀.₈Ta₀.₂O₁.₇ on Si₃Ge", "family": "amorphous insulators on silicon, germanium and other cubic channels", "design": {"channel": "Si3Ge", "host": "Y", "guest": "Ta", "share": 0.2, "nitrogen": 0}, "what": "one periodic stack of amorphous Y₀.₈Ta₀.₂O₁.₇ and Si₃Ge(001), with two interfaces", "formula": "Ta8Y32Ge24O84Si64", "method": "A stack is periodic, with two abrupt interfaces on Si₃Ge(001), and has no native oxide, interlayer, hydrogen or fixed charge. The insulator has just enough extra anions to take the electrons of the faces' cut bonds. The channel is an unstrained, ordered cell of eight atoms, and not a random alloy. The insulator was melted and quenched between the faces by the learned potential PET-MAD, with every mass set to 25 u, under restraints that keep the channel whole, its back bonds free of anions, the anions apart and the film unpolarised. Then r²SCAN relaxed it for up to about eight steps at one k-point, with the channel's inner planes held, and lined up the two sides by the potentials at their atoms. The insulator's edges are medians over 6 cells of the glass alone, which PET-MAD quenched and r²SCAN relaxed. They are from PBE0 with 1/ε∞ of exact exchange, in one snapshot of PET-MAD's zero-point and 300 K vibrations. The channel's edges are HSE06's at r²SCAN's lattice, with the valence edge raised as spin–orbit coupling raises r²SCAN's. The code is our DFT code, but for the channel's lattice and spin–orbit shift and the glass's ε∞, which are VASP's.", "check_against_measurements": {"summary": "This method failed its check, against internal photoemission from one group on 12 channels and photoemission from seven groups on silicon. Between channels, a change in the insulator's conduction edge over the channel's valence edge was 0.68 eV off (root mean square), where 0.5 was allowed and predicting no change gives 0.70. A change of insulator was 0.69 eV off for electrons, against 0.64, and 0.87 for holes, against 0.92. Without silica, both were about twice as far off as predicting no change. Against internal photoemission, the conduction edges of insulators other than silica lay 0.5 eV too low on silicon, on average, and 0.5 eV too high on germanium. Barriers for holes were 0.7 eV too high on average, and Al₂O₃'s and HfO₂'s on silicon 0.9 to 2.3 eV too high. Nine of the alloy channels weren't compared, SiGe among them. The channel's gap, which the barrier for electrons subtracts, is unchecked, as are the density, the permittivity and the bonds.", "properties": {}}, "caveats": ["The potential feels no long-range field, and it sets where the ions near the interface end up, and so the interface's dipole. Melting eight pairs again in r²SCAN moved their mean barriers by up to 0.7 eV, and the standard errors leave that out.", "A stack has a gap if r²SCAN gives it over 0.3 eV at its one k-point. The others are averaged in, and the mean is unsound if they are the majority.", "By our own rule, a cell is partly crystallised if its cations' strongest Bragg peak is over half a perfect crystal's. Glassy ones have 0.15 to 0.4 of it, and some lie between.", "The hybrid's gaps of these glasses can miss those of real films by about 2 eV either way. Silica's is 9.9 eV against a measured 8.9 (Afanas'ev and Stesmans, 2000)."], "against_photoemission": "This very pair wasn't compared. In the check's Y₂O₃ on Si, the insulator's conduction edge over the channel's valence edge is 0.13 eV below the median of 2 series of measurements (whose values span 0.4 eV), and the barrier for holes is 0.14 eV below the median of 2 series of measurements (whose values span 0.8 eV). This design may miss by another amount.", "this_stack": {"electron_barrier_ev": 1.932, "hole_barrier_ev": 2.991, "r2scan_gap_at_one_k_point_ev": 1.16}, "mean_of_all_stacks": {"electron_barrier_ev": 1.748, "hole_barrier_ev": 3.175, "percent_with_a_gap": 100.0}, "partly_crystallised": false, "strongest_bragg_peak_of_the_cations": 0.336, "mean_atom_of_the_channel_faces": {"bonds_to_insulator_anions": 2.0, "bonds_to_insulator_cations": 0.0, "bonds_along_the_face": 0.0, "share_with_under_four_bonds": 0.0}, "largest_force_left_ev_angstrom": 0.067, "quench_ps": 13.8, "structure_from_learned_potential": {"lattice_angstrom": [[10.99, 0.0, 0.0], [0.0, 10.99, 0.0], [0.0, 0.0, 30.495]], "sites_fractional": [["Si", 0.0236, 0.0234, 0.4556], ["Si", 0.2347, 0.2326, 0.4541], ["Si", 0.0082, 0.5285, 0.4539], ["Si", 0.2179, 0.7329, 0.4485], ["Si", 0.5403, 0.0054, 0.4564], ["Si", 0.7263, 0.2326, 0.4568], ["Si", 0.5189, 0.5314, 0.4492], ["Si", 0.7345, 0.7284, 0.4469], ["Ge", 0.121, 0.3767, 0.4109], ["Si", 0.384, 0.1206, 0.4131], ["Ge", 0.1155, 0.8789, 0.4056], ["Si", 0.3755, 0.6363, 0.4064], ["Ge", 0.6176, 0.3701, 0.4091], ["Si", 0.8791, 0.1348, 0.4118], ["Ge", 0.6278, 0.8742, 0.4041], ["Si", 0.876, 0.6241, 0.4037], ["Si", 0.9992, 0.2525, 0.3626], ["Ge", 0.2556, 0.002, 0.3626], ["Si", 0.9969, 0.7509, 0.3594], ["Ge", 0.2521, 0.5005, 0.3623], ["Si", 0.4953, 0.2463, 0.3624], ["Ge", 0.7598, 0.0057, 0.3619], ["Si", 0.4983, 0.7529, 0.3594], ["Ge", 0.7478, 0.4943, 0.361], ["Si", 0.1236, 0.1264, 0.3153], ["Si", 0.3764, 0.3736, 0.3153], ["Si", 0.1236, 0.6264, 0.3153], ["Si", 0.3764, 0.8736, 0.3153], ["Si", 0.6236, 0.1264, 0.3153], ["Si", 0.8764, 0.3736, 0.3153], ["Si", 0.6236, 0.6264, 0.3153], ["Si", 0.8764, 0.8736, 0.3153], ["Si", 0.9986, 0.0014, 0.2713], ["Si", 0.2514, 0.2486, 0.2713], ["Si", 0.9986, 0.5014, 0.2713], ["Si", 0.2514, 0.7486, 0.2713], ["Si", 0.4986, 0.0014, 0.2713], ["Si", 0.7514, 0.2486, 0.2713], ["Si", 0.4986, 0.5014, 0.2713], ["Si", 0.7514, 0.7486, 0.2713], ["Ge", 0.1236, 0.3736, 0.2262], ["Si", 0.3764, 0.1264, 0.2262], ["Ge", 0.1236, 0.8736, 0.2262], ["Si", 0.3764, 0.6264, 0.2262], ["Ge", 0.6236, 0.3736, 0.2262], ["Si", 0.8764, 0.1264, 0.2262], ["Ge", 0.6236, 0.8736, 0.2262], ["Si", 0.8764, 0.6264, 0.2262], ["Si", 0.9986, 0.2486, 0.1802], ["Ge", 0.2514, 0.0014, 0.1802], ["Si", 0.9986, 0.7486, 0.1802], ["Ge", 0.2514, 0.5014, 0.1802], ["Si", 0.4986, 0.2486, 0.1802], ["Ge", 0.7514, 0.0014, 0.1802], ["Si", 0.4986, 0.7486, 0.1802], ["Ge", 0.7514, 0.5014, 0.1802], ["Si", 0.1236, 0.1264, 0.1352], ["Si", 0.3764, 0.3736, 0.1352], ["Si", 0.1236, 0.6264, 0.1352], ["Si", 0.3764, 0.8736, 0.1352], ["Si", 0.6236, 0.1264, 0.1352], ["Si", 0.8764, 0.3736, 0.1352], ["Si", 0.6236, 0.6264, 0.1352], ["Si", 0.8764, 0.8736, 0.1352], ["Si", 0.9985, 0.0021, 0.0895], ["Si", 0.2538, 0.2493, 0.0877], ["Si", 0.9998, 0.5007, 0.0911], ["Si", 0.2567, 0.7423, 0.0931], ["Si", 0.5006, 0.0033, 0.0886], ["Si", 0.7503, 0.2468, 0.0912], ["Si", 0.4997, 0.4984, 0.0887], ["Si", 0.7504, 0.7502, 0.0897], ["Ge", 0.1181, 0.3736, 0.0431], ["Si", 0.3888, 0.1367, 0.0404], ["Ge", 0.1276, 0.8631, 0.0507], ["Si", 0.3789, 0.6289, 0.0435], ["Ge", 0.6224, 0.3633, 0.0442], ["Si", 0.8712, 0.1278, 0.0435], ["Ge", 0.6218, 0.8688, 0.0423], ["Si", 0.8811, 0.6286, 0.0466], ["Si", 0.9637, 0.2778, 0.9997], ["Ge", 0.2725, 0.9747, 0.0078], ["Si", 0.0203, 0.7356, 0.002], ["Ge", 0.2317, 0.5232, 0.9967], ["Si", 0.5357, 0.2311, 0.9881], ["Ge", 0.7395, 0.0072, 0.994], ["Si", 0.4763, 0.7678, 0.9947], ["Ge", 0.7587, 0.492, 0.0026], ["O", 0.1363, 0.1205, 0.4709], ["Y", 0.257, 0.6823, 0.629], ["O", 0.9701, 0.9592, 0.856], ["O", 0.4105, 0.0446, 0.7387], ["O", 0.0182, 0.2074, 0.9577], ["O", 0.984, 0.2437, 0.7921], ["Ta", 0.4683, 0.1115, 0.5889], ["O", 0.9837, 0.7943, 0.7524], ["O", 0.2128, 0.0822, 0.8188], ["O", 0.2511, 0.5453, 0.6848], ["Ta", 0.4203, 0.5259, 0.7163], ["Y", 0.2801, 0.9088, 0.8522], ["O", 0.2735, 0.5231, 0.9381], ["O", 0.4416, 0.6151, 0.8592], ["O", 0.2223, 0.3284, 0.8041], ["Y", 0.8278, 0.4455, 0.9007], ["Y", 0.5862, 0.7183, 0.8228], ["O", 0.6471, 0.1065, 0.4696], ["Ta", 0.8634, 0.7376, 0.6274], ["O", 0.7113, 0.7347, 0.5819], ["Y", 0.9047, 0.47, 0.6738], ["O", 0.09, 0.0945, 0.6139], ["O", 0.7479, 0.6602, 0.7838], ["O", 0.2465, 0.8012, 0.4944], ["O", 0.1577, 0.5228, 0.8465], ["O", 0.7935, 0.7696, 0.4946], ["O", 0.2726, 0.2849, 0.5024], ["O", 0.7048, 0.2412, 0.7988], ["O", 0.6009, 0.9906, 0.585], ["O", 0.8212, 0.1252, 0.5865], ["Y", 0.3987, 0.398, 0.5481], ["O", 0.9975, 0.6649, 0.6601], ["O", 0.3228, 0.2443, 0.5928], ["O", 0.7683, 0.9526, 0.9403], ["O", 0.0529, 0.3524, 0.6427], ["O", 0.1209, 0.0536, 0.7272], ["O", 0.1809, 0.7622, 0.8893], ["Y", 0.582, 0.0521, 0.7857], ["O", 0.3884, 0.3558, 0.7347], ["Y", 0.7883, 0.8203, 0.7453], ["Y", 0.0354, 0.4561, 0.5674], ["O", 0.9829, 0.962, 0.502], ["O", 0.4421, 0.4978, 0.4916], ["O", 0.7922, 0.8538, 0.6685], ["Ta", 0.3, 0.2169, 0.8519], ["O", 0.7914, 0.2586, 0.8907], ["Y", 0.5917, 0.9184, 0.9037], ["O", 0.5187, 0.2333, 0.546], ["O", 0.655, 0.0603, 0.8579], ["O", 0.7073, 0.7861, 0.8744], ["Y", 0.7487, 0.9185, 0.5442], ["Y", 0.7249, 0.4641, 0.7881], ["O", 0.469, 0.8825, 0.8474], ["Y", 0.2597, 0.1763, 0.7541], ["Y", 0.8477, 0.1192, 0.8459], ["Y", 0.5066, 0.5212, 0.9171], ["O", 0.0312, 0.2626, 0.5572], ["O", 0.6393, 0.6181, 0.4667], ["Y", 0.0482, 0.7948, 0.538], ["O", 0.2268, 0.4942, 0.586], ["Ta", 0.1444, 0.6057, 0.9012], ["O", 0.908, 0.4542, 0.8319], ["O", 0.1814, 0.0113, 0.9615], ["Y", 0.828, 0.1961, 0.7408], ["Y", 0.2517, 0.3697, 0.6481], ["O", 0.9067, 0.8702, 0.5863], ["Y", 0.4824, 0.2049, 0.6899], ["Y", 0.361, 0.4919, 0.8151], ["Y", 0.6981, 0.2943, 0.5693], ["Y", 0.1342, 0.682, 0.7329], ["Y", 0.7617, 0.5888, 0.5345], ["O", 0.768, 0.6005, 0.6497], ["O", 0.7007, 0.5295, 0.9504], ["O", 0.0534, 0.4891, 0.7532], ["O", 0.6158, 0.4817, 0.568], ["O", 0.6529, 0.1132, 0.7134], ["O", 0.1509, 0.2639, 0.8848], ["O", 0.9752, 0.6082, 0.9041], ["O", 0.485, 0.6734, 0.6903], ["O", 0.8334, 0.0096, 0.7753], ["O", 0.4434, 0.1745, 0.8176], ["Ta", 0.0507, 0.4004, 0.8044], ["O", 0.8759, 0.3856, 0.9792], ["O", 0.1941, 0.8156, 0.5815], ["O", 0.5294, 0.9169, 0.499], ["O", 0.2454, 0.8164, 0.6862], ["O", 0.1107, 0.6359, 0.4678], ["O", 0.321, 0.6252, 0.7587], ["O", 0.94, 0.6377, 0.5726], ["O", 0.5304, 0.5238, 0.7692], ["O", 0.8583, 0.3772, 0.6044], ["O", 0.1186, 0.6399, 0.9782], ["O", 0.3476, 0.0236, 0.5554], ["Y", 0.3849, 0.834, 0.5432], ["O", 0.269, 0.2648, 0.9742], ["Y", 0.5976, 0.2591, 0.868], ["O", 0.414, 0.0488, 0.6444], ["Y", 0.5742, 0.6055, 0.6261], ["O", 0.384, 0.8788, 0.9805], ["O", 0.7603, 0.3022, 0.5012], ["O", 0.6152, 0.1093, 0.9748], ["O", 0.229, 0.8428, 0.7858], ["O", 0.6509, 0.4597, 0.8629], ["Y", 0.3919, 0.8369, 0.7383], ["Ta", 0.1822, 0.173, 0.9385], ["Ta", 0.9579, 0.2093, 0.6142], ["O", 0.4018, 0.356, 0.8688], ["O", 0.4645, 0.4445, 0.6583], ["O", 0.8802, 0.1652, 0.6693], ["O", 0.5851, 0.8551, 0.7654], ["O", 0.2727, 0.2027, 0.6831], ["O", 0.9433, 0.4988, 0.5005], ["Y", 0.2124, 0.0169, 0.6656], ["O", 0.3196, 0.0987, 0.8981], ["O", 0.5221, 0.7139, 0.9488], ["Y", 0.0504, 0.9577, 0.7839], ["O", 0.4252, 0.6975, 0.5924], ["Y", 0.892, 0.8231, 0.9], ["Y", 0.1872, 0.1451, 0.549], ["Y", 0.722, 0.0478, 0.6482], ["O", 0.8061, 0.3928, 0.7264], ["O", 0.5935, 0.2034, 0.6283], ["O", 0.9558, 0.815, 0.966], ["O", 0.5238, 0.3129, 0.9444]]}, "structure_after_r2scan": {"lattice_angstrom": [[10.99, 0.0, 0.0], [0.0, 10.99, 0.0], [0.0, 0.0, 30.495]], "sites_fractional": [["Si", 0.025, 0.022, 0.4566], ["Si", 0.2348, 0.234, 0.4546], ["Si", 0.0064, 0.5272, 0.4536], ["Si", 0.2175, 0.7306, 0.4498], ["Si", 0.5371, 0.0072, 0.4542], ["Si", 0.7267, 0.23, 0.457], ["Si", 0.5178, 0.5309, 0.4506], ["Si", 0.7324, 0.7307, 0.4468], ["Ge", 0.1194, 0.3753, 0.4113], ["Si", 0.3833, 0.124, 0.4128], ["Ge", 0.1171, 0.8776, 0.4065], ["Si", 0.3761, 0.6359, 0.4072], ["Ge", 0.617, 0.3698, 0.4101], ["Si", 0.88, 0.1333, 0.4124], ["Ge", 0.626, 0.8746, 0.4032], ["Si", 0.8754, 0.626, 0.4041], ["Si", 0.9988, 0.251, 0.3623], ["Ge", 0.2555, 0.0028, 0.3626], ["Si", 0.9974, 0.7513, 0.3595], ["Ge", 0.2515, 0.5006, 0.3626], ["Si", 0.4961, 0.2476, 0.362], ["Ge", 0.7603, 0.0058, 0.3615], ["Si", 0.4973, 0.7515, 0.3591], ["Ge", 0.7475, 0.4948, 0.3613], ["Si", 0.1236, 0.1264, 0.3153], ["Si", 0.3764, 0.3736, 0.3153], ["Si", 0.1236, 0.6264, 0.3153], ["Si", 0.3764, 0.8736, 0.3153], ["Si", 0.6236, 0.1264, 0.3153], ["Si", 0.8764, 0.3736, 0.3153], ["Si", 0.6236, 0.6264, 0.3153], ["Si", 0.8764, 0.8736, 0.3153], ["Si", 0.9986, 0.0014, 0.2713], ["Si", 0.2514, 0.2486, 0.2713], ["Si", 0.9986, 0.5014, 0.2713], ["Si", 0.2514, 0.7486, 0.2713], ["Si", 0.4986, 0.0014, 0.2713], ["Si", 0.7514, 0.2486, 0.2713], ["Si", 0.4986, 0.5014, 0.2713], ["Si", 0.7514, 0.7486, 0.2713], ["Ge", 0.1236, 0.3736, 0.2262], ["Si", 0.3764, 0.1264, 0.2262], ["Ge", 0.1236, 0.8736, 0.2262], ["Si", 0.3764, 0.6264, 0.2262], ["Ge", 0.6236, 0.3736, 0.2262], ["Si", 0.8764, 0.1264, 0.2262], ["Ge", 0.6236, 0.8736, 0.2262], ["Si", 0.8764, 0.6264, 0.2262], ["Si", 0.9986, 0.2486, 0.1802], ["Ge", 0.2514, 0.0014, 0.1802], ["Si", 0.9986, 0.7486, 0.1802], ["Ge", 0.2514, 0.5014, 0.1802], ["Si", 0.4986, 0.2486, 0.1802], ["Ge", 0.7514, 0.0014, 0.1802], ["Si", 0.4986, 0.7486, 0.1802], ["Ge", 0.7514, 0.5014, 0.1802], ["Si", 0.1236, 0.1264, 0.1352], ["Si", 0.3764, 0.3736, 0.1352], ["Si", 0.1236, 0.6264, 0.1352], ["Si", 0.3764, 0.8736, 0.1352], ["Si", 0.6236, 0.1264, 0.1352], ["Si", 0.8764, 0.3736, 0.1352], ["Si", 0.6236, 0.6264, 0.1352], ["Si", 0.8764, 0.8736, 0.1352], ["Si", 0.9988, 0.0014, 0.0894], ["Si", 0.2528, 0.25, 0.0878], ["Si", 0.9997, 0.4995, 0.0911], ["Si", 0.2542, 0.7446, 0.0929], ["Si", 0.5, 0.0034, 0.0884], ["Si", 0.75, 0.247, 0.0912], ["Si", 0.4993, 0.4983, 0.0888], ["Si", 0.7498, 0.7502, 0.0899], ["Ge", 0.1184, 0.3729, 0.0423], ["Si", 0.3851, 0.1362, 0.0401], ["Ge", 0.127, 0.865, 0.0491], ["Si", 0.3761, 0.6284, 0.0438], ["Ge", 0.6214, 0.3637, 0.0441], ["Si", 0.8717, 0.1278, 0.0434], ["Ge", 0.6219, 0.8689, 0.042], ["Si", 0.8783, 0.6264, 0.047], ["Si", 0.9646, 0.2757, 0.9991], ["Ge", 0.2714, 0.9764, 0.0056], ["Si", 0.0163, 0.733, 0.0031], ["Ge", 0.228, 0.5246, 0.997], ["Si", 0.5309, 0.2316, 0.9895], ["Ge", 0.7365, 0.0112, 0.9943], ["Si", 0.4739, 0.7669, 0.9961], ["Ge", 0.7596, 0.4893, 0.0024], ["O", 0.1379, 0.1199, 0.471], ["Y", 0.2735, 0.6669, 0.628], ["O", 0.9645, 0.9494, 0.8582], ["O", 0.3956, 0.0364, 0.7432], ["O", 0.0176, 0.2077, 0.9562], ["O", 0.0083, 0.2428, 0.7787], ["Ta", 0.4659, 0.1116, 0.5888], ["O", 0.9671, 0.777, 0.7553], ["O", 0.209, 0.0803, 0.8182], ["O", 0.2388, 0.5426, 0.6868], ["Ta", 0.4104, 0.5287, 0.7125], ["Y", 0.2717, 0.9092, 0.8541], ["O", 0.2688, 0.522, 0.9381], ["O", 0.4418, 0.6152, 0.8603], ["O", 0.2276, 0.3304, 0.7992], ["Y", 0.8243, 0.4371, 0.8999], ["Y", 0.5848, 0.7193, 0.8264], ["O", 0.6458, 0.1047, 0.4689], ["Ta", 0.8644, 0.7359, 0.6292], ["O", 0.7179, 0.7383, 0.5828], ["Y", 0.903, 0.4651, 0.6769], ["O", 0.0843, 0.0898, 0.6121], ["O", 0.7305, 0.6474, 0.7835], ["O", 0.2405, 0.7946, 0.4974], ["O", 0.151, 0.5198, 0.8457], ["O", 0.7877, 0.7751, 0.4947], ["O", 0.2712, 0.2875, 0.5029], ["O", 0.7087, 0.2285, 0.8013], ["O", 0.5995, 0.9932, 0.5827], ["O", 0.8184, 0.1248, 0.5875], ["Y", 0.3972, 0.4037, 0.5518], ["O", 0.9959, 0.6657, 0.6632], ["O", 0.3216, 0.2432, 0.5943], ["O", 0.7641, 0.9554, 0.9403], ["O", 0.0516, 0.3469, 0.6457], ["O", 0.1001, 0.0189, 0.7253], ["O", 0.1727, 0.7564, 0.8892], ["Y", 0.5768, 0.0458, 0.7885], ["O", 0.3932, 0.3512, 0.7102], ["Y", 0.7744, 0.8094, 0.745], ["Y", 0.0325, 0.4562, 0.5686], ["O", 0.986, 0.9631, 0.504], ["O", 0.4451, 0.4994, 0.4942], ["O", 0.7886, 0.8516, 0.6694], ["Ta", 0.2991, 0.2178, 0.8481], ["O", 0.7834, 0.2507, 0.8931], ["Y", 0.5804, 0.9132, 0.9088], ["O", 0.5171, 0.2378, 0.548], ["O", 0.6423, 0.0539, 0.8616], ["O", 0.7014, 0.7858, 0.8774], ["Y", 0.7582, 0.923, 0.5458], ["Y", 0.7099, 0.4502, 0.7878], ["O", 0.4603, 0.8799, 0.8515], ["Y", 0.208, 0.1622, 0.751], ["Y", 0.8306, 0.102, 0.8513], ["Y", 0.5043, 0.5184, 0.9181], ["O", 0.0288, 0.2639, 0.5586], ["O", 0.6398, 0.618, 0.4663], ["Y", 0.0552, 0.7987, 0.5427], ["O", 0.2211, 0.4948, 0.5859], ["Ta", 0.1375, 0.6004, 0.9014], ["O", 0.9056, 0.4309, 0.8299], ["O", 0.1852, 0.0133, 0.9579], ["Y", 0.8244, 0.1854, 0.7421], ["Y", 0.2543, 0.3593, 0.6507], ["O", 0.9118, 0.8721, 0.5893], ["Y", 0.4638, 0.1665, 0.6928], ["Y", 0.3551, 0.4984, 0.8159], ["Y", 0.6975, 0.2946, 0.5702], ["Y", 0.1261, 0.6809, 0.7299], ["Y", 0.7645, 0.5934, 0.534], ["O", 0.7696, 0.5985, 0.6515], ["O", 0.6996, 0.5243, 0.9501], ["O", 0.0442, 0.4931, 0.7511], ["O", 0.6251, 0.4852, 0.5686], ["O", 0.6486, 0.0953, 0.7157], ["O", 0.1501, 0.2661, 0.8822], ["O", 0.9681, 0.602, 0.9043], ["O", 0.4914, 0.6728, 0.6927], ["O", 0.8269, 0.9992, 0.7789], ["O", 0.4488, 0.1754, 0.8194], ["Ta", 0.0514, 0.3997, 0.8009], ["O", 0.8763, 0.3836, 0.979], ["O", 0.1989, 0.8194, 0.5874], ["O", 0.5182, 0.9175, 0.4956], ["O", 0.2466, 0.8048, 0.687], ["O", 0.1132, 0.6295, 0.4663], ["O", 0.3182, 0.6239, 0.7577], ["O", 0.9419, 0.64, 0.5741], ["O", 0.5114, 0.4933, 0.7667], ["O", 0.8583, 0.3742, 0.6066], ["O", 0.1111, 0.6362, 0.9778], ["O", 0.3458, 0.0301, 0.5528], ["Y", 0.3851, 0.8405, 0.5428], ["O", 0.266, 0.2696, 0.973], ["Y", 0.5886, 0.2542, 0.8715], ["O", 0.4029, 0.0322, 0.6418], ["Y", 0.5783, 0.6151, 0.6245], ["O", 0.3869, 0.8809, 0.9796], ["O", 0.7598, 0.2958, 0.5023], ["O", 0.6094, 0.1093, 0.9752], ["O", 0.2198, 0.8351, 0.7888], ["O", 0.6477, 0.453, 0.8633], ["Y", 0.3821, 0.8321, 0.7414], ["Ta", 0.1826, 0.1778, 0.9364], ["Ta", 0.9568, 0.2085, 0.6157], ["O", 0.3962, 0.3589, 0.8681], ["O", 0.4302, 0.4897, 0.6433], ["O", 0.8763, 0.1605, 0.6703], ["O", 0.5775, 0.8498, 0.7688], ["O", 0.2518, 0.1792, 0.6828], ["O", 0.9425, 0.501, 0.501], ["Y", 0.2002, 0.9933, 0.6611], ["O", 0.3218, 0.1064, 0.8963], ["O", 0.5198, 0.7111, 0.9502], ["Y", 0.0335, 0.9359, 0.7865], ["O", 0.4343, 0.7078, 0.5901], ["Y", 0.8864, 0.8152, 0.9027], ["Y", 0.1846, 0.148, 0.5489], ["Y", 0.7196, 0.0457, 0.6488], ["O", 0.7992, 0.3826, 0.7276], ["O", 0.5834, 0.1963, 0.6314], ["O", 0.9492, 0.814, 0.9681], ["O", 0.52, 0.3127, 0.9452]]}, "definitions": "The barrier for holes is the channel's valence edge less the insulator's, and that for electrons is the insulator's conduction edge less the channel's. By our own rule, the glass's valence edge passes over one filled level for every 20 anions, which in oxides usually puts it 0.2 to 0.7 eV under the highest, and with nitrogen can put it further. Its conduction edge passes over up to as many empty levels that are spread over fewer than ten atoms.", "run_times": ["r²SCAN and HSE06 on the channel's crystal in our DFT code (8 atoms): 120 s on 16 vCPUs (Intel Xeon).", "melt, quench and vibrations of the glass with PET-MAD, 6 runs (97 atoms): 1,615 to 3,636 s each on 4 vCPUs (AMD EPYC).", "r²SCAN relaxation of the glass in our DFT code, 6 runs (97 atoms): 122 to 611 s each on 16 vCPUs (AMD EPYC, Intel Xeon).", "levels of the glass in our DFT code, once with HSE06 and twice with dielectric-dependent PBE0, 6 runs (97 atoms): 213 to 469 s each on 16 vCPUs (AMD EPYC, Intel Xeon).", "melt and quench of the insulator on the channel with PET-MAD, 10 runs (212 atoms): 648 to 1,425 s each on 16 vCPUs (AMD EPYC, Intel Xeon).", "r²SCAN relaxation of the stack in our DFT code, 10 runs (212 atoms): 119 to 615 s each on 16 vCPUs (AMD EPYC, Intel Xeon)."]}